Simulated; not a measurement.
{"formula": "Mg2Si2AsP3", "space_group": "C2", "property": "surface energy and band edges", "of": {"face": "(1 0 0)", "terminations": ["AsP, with MgSi at 1.32 Å beneath it as cut", "MgSi, with 2 P at 1.26 Å beneath it as cut"]}, "method": {"name": "r²SCAN on a slab", "program": "dft"}, "notes": ["The cut breaks 3.0 Mg–As (2.61 Å), 3.0 Mg–P (2.54 Å), 3.0 Si–As (2.35 Å) and 3.0 Si–P (2.25 Å) bonds per nm², for the two new faces together.", "The slab's two sides differ, so its energy and stress are their means, and any pair of numbers is in the order of the terminations.", "The slab is bare and stoichiometric. A learned potential (PET-OMat) chose its cut.", "The remaining notes are on the crystal's structure and ground state.", "The gap in r²SCAN is typically 20 to 30% too narrow, by our tests."], "caution": "Some of these results are doubtful; see the notes after them.", "values": {"mean_surface_energy_J_per_m2": null, "ionisation_energy_eV": null, "electron_affinity_eV": null}, "structure": {"cell": {"a": 11.771, "b": 5.752, "c": 5.788, "beta": 118.86}, "sites": [["Mg", "4c", 0.129, 0, 0.8723], ["Si", "4c", 0.127, 0.512, 0.3821], ["As", "2a", 0, 0.2937, 0], ["P", "2b", 0, 0.7171, 0.5], ["P", "4c", 0.2502, 0.2594, 0.7063]], "relaxed_in": "r²SCAN", "starting_structure": "a calculated one from the Open Quantum Materials Database", "slab": {"atoms": 32, "thickness_A": 20.6, "surface_cell": {"a": 5.75, "b": 5.79, "gamma": 90.0}}}, "ground_state": {"method": "r²SCAN", "program": "dft", "energy_above_hull_meV_per_atom": 3, "magnetic_order": "none"}, "notes_on_the_results": {"notes": ["As cut, the slab has an electric field inside, from a polar cut or from charge that passes between its sides, and it wasn't relaxed. Another termination of this face needn't have one. Such a field tilts a slab's levels, and makes its energy depend on its thickness. So its figures are unreliable, and none is given as a value."], "on_the_method": {"known_error": "None applies, since it gives no value."}}, "run_times": {"this_property": ["The learned potential PET-OMat, first guess at the structure, which DFT may not use (8 atoms): 11 s on 4 vCPUs (AMD EPYC).", "The learned potential PET-OMat, screening and relaxations of candidate slabs, 3 runs (at most 128 atoms): from 48 s (1 face) to 5.0 min (15 faces) on 16 vCPUs, summing to 6.7 min.", "r²SCAN relaxation in a fixed cell, 8 runs (cell with vacuum): from 26 s (48 atoms, 6 k-points, 6 steps) to 74 s (72 atoms, 6 k-points, 6 steps) on 16 vCPUs (AMD EPYC), summing to 6.6 min.", "r²SCAN single point, 21 runs: from 11 s (16 atoms, 105 k-points) to 1.7 min (32 atoms, 100 k-points, cell with vacuum) on 16 vCPUs, summing to 13 min.", "r²SCAN single point, 6 runs: from 10 s (8 atoms, 80 k-points) to 20 s (8 atoms, 180 k-points) on 4 vCPUs (AMD EPYC), summing to 87 s.", "r²SCAN single point with band energies, 4 runs (cell with vacuum): from 74 s (64 atoms, 8 k-points, bands at 18 k-points) to 2.1 min (64 atoms, 15 k-points, bands at 22 k-points) on 16 vCPUs (AMD EPYC), summing to 6.7 min.", "r²SCAN single point with band energies, 2 runs (8 atoms, bands at 1 k-point): 7 s (60 k-points) and 7 s (48 k-points) on 4 vCPUs (AMD EPYC).", "HSE06 single point with band energies (8 atoms, 60 k-points, bands at 4 k-points): 19 s on 16 vCPUs (AMD EPYC).", "HSE06 single point, 4 runs (48 atoms, 6 k-points, cell with vacuum): 15 to 36 min each on 16 vCPUs (AMD EPYC), summing to 1.9 h.", "Together these used 39 vCPU-hours.", "These runs were for 6 cuts of its faces together."]}}